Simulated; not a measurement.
{"material": "amorphous As₃₇Ge₂₈Te₃₅", "family": "selector and phase-change alloys", "design": {"base": "Ge", "second": "Te", "second_percent": 35, "third": "As", "third_percent": 37, "fourth": null, "fourth_percent": 0}, "nominal_atomic_percent": {"As": 37.0, "Ge": 28.0, "Te": 35.0}, "method": "One cell of this glass, which learned potentials quenched from the melt and DFT then relaxed. One cell's values scatter about the glass's. The melts were cooled under a load, which was chosen to bring six trial glasses near their measured densities. So fast a quench leaves more disorder than a real glass has, and the composition may really crystallise or unmix. The cells were relaxed in r²SCAN+rVV10 at one k-point, without spin, first by VASP and then more tightly by our DFT code, which moved this cell's atoms by up to 0.03 Å. The density, the neighbours, the spectrum and HSE06's levels are our DFT code's, of the cells as it left them. The moduli, the formation energy and any dielectric constant are VASP's, of the cells as VASP had left them. A cell counts as relaxed if no force is over 0.15 eV/Å. A learned potential proposes how the ions follow a strain or a field, and directions in which it slides are pinned. That can leave one cell's modulus a fifth too high. The moduli are Voigt's averages, an upper bound. Neighbours are counted within 0.4 Å of the sum of their covalent radii but not across four-membered rings, and their means are over the atoms. The mean bond length averages each kind of bond's median. The formation energy is from the elements' crystals and molecules, whose runs had their own cutoff and k-meshes, with no correction. The electrons' responses are plain r²SCAN's. The spectrum is our DFT code's, of independent electrons on a 2×2×2 mesh, with the empty bands raised by HSE06's shift. Tauc's line is fitted where α is 100,000 to 400,000 per cm. The index is at 1550 nm, from that spectrum alone. The index leaves out the defects' absorption, below the Tauc gap or under 0.25 eV in r²SCAN. A nearly gapless cell's index can be a fifth from the others'.", "check_against_measurements": {"summary": "Against measurements on chalcogenide films and glasses, this method's mean error, and its root-mean-square error in a change, were: density 3% low and 4% (32 cases, and 1 with no value); Young's modulus 14% low and 20% (32 cases); index 7% high and 11% (18 cases); dielectric constant κ 4% high and 24% (8 cases, and 2 with no value); Tauc gap 22% low and 29% (27 cases). Over amorphous materials of all sorts, they were 1% high and 2% for 50 bond lengths, and 1% high and 13% for 53 coordination numbers. Between like materials the Tauc gap did no better than predicting no change. There were too few cases to judge dielectric constant κ. No formation energy or thermal conductivity was compared. The check didn't have our DFT code's relaxation, spectra and levels, so the errors with those are untested.", "properties": {"density": {"bar": "met", "least_change_taken_as_resolved": "10%"}, "Young's modulus": {"bar": "missed, with an error in a change of 20%, against a bar of 13% and 44% for predicting no change", "least_change_taken_as_resolved": "22%"}, "refractive index": {"bar": "missed, with an error in a change of 11%, against a bar of 3.5% and 22% for predicting no change", "least_change_taken_as_resolved": "13%"}, "mean bond length": {"bar": "missed, with an error in a change of 2.7% among films, against a bar of 2% and 22% for predicting no change", "least_change_taken_as_resolved": "4%"}, "mean coordination number": {"bar": "missed, with an error in a change of 13% (15% among films), against a bar of 10% and 69% for predicting no change", "least_change_taken_as_resolved": "17%"}}, "failed": {"Tauc gap, between like materials": "an error in a change of 29%, against a bar of 9% and 24% for predicting no change"}}, "atoms_in_the_cell": {"As": 38, "Ge": 29, "Te": 36}, "density_g_per_cm3": 5.282, "youngs_modulus_gpa": null, "mean_coordination": 2.971, "mean_bond_length_angstrom": 2.579, "formation_energy_ev_per_atom": 0.077, "refractive_index": 4.437, "tauc_gap_ev": 0.596, "bulk_modulus_gpa": null, "shear_modulus_gpa": null, "hse06_gap_between_levels_at_gamma_ev": 0.466, "failures": ["It gave no response to a field. As VASP had left it, its ε∞ was very uneven or far too large, as a level in the gap can make it, and is left out."], "structure_from_the_learned_potential": {"cubic_cell_side_angstrom": 14.417, "positions_angstrom": {"As": [[9.443, 12.744, 8.737], [10.422, 5.212, 1.127], [4.147, 4.596, 12.255], [1.577, 14.031, 13.57], [0.274, 11.496, 10.617], [3.774, 10.685, 4.538], [7.684, 9.423, 12.371], [7.906, 9.013, 8.905], [12.843, 4.564, 1.139], [6.944, 7.244, 11.482], [1.978, 0.145, 8.973], [3.968, 11.677, 8.485], [5.726, 7.752, 5.875], [13.402, 13.571, 9.929], [12.155, 13.675, 6.065], [7.416, 5.538, 8.2], [5.717, 10.975, 11.961], [7.38, 3.326, 13.075], [6.073, 9.726, 4.437], [3.614, 13.117, 12.385], [9.725, 13.84, 6.533], [4.446, 7.667, 2.326], [3.974, 0.277, 2.247], [4.101, 0.257, 7.695], [6.156, 11.85, 9.619], [4.642, 0.819, 11.626], [7.95, 7.542, 6.915], [4.614, 8.258, 14.302], [4.358, 1.777, 0.314], [2.721, 1.902, 10.531], [13.924, 6.748, 0.874], [10.77, 6.469, 3.277], [2.694, 9.402, 2.742], [6.97, 4.914, 0.505], [1.284, 7.299, 5.502], [3.266, 10.837, 0.78], [0.315, 3.847, 9.072], [4.124, 2.627, 8.567]], "Ge": [[2.646, 2.23, 3.683], [8.883, 10.727, 7.467], [9.297, 6.462, 11.611], [2.063, 3.414, 7.403], [9.969, 0.246, 0.991], [13.866, 0.612, 0.861], [6.764, 1.373, 14.405], [2.356, 13.094, 1.31], [13.391, 11.63, 2.239], [10.603, 6.947, 13.723], [2.45, 9.351, 6.21], [12.211, 8.046, 2.124], [11.699, 11.953, 9.28], [13.813, 7.66, 7.199], [7.55, 13.936, 3.934], [5.674, 14.294, 9.584], [1.482, 5.726, 10.159], [5.068, 3.78, 1.679], [10.101, 5.524, 7.991], [9.526, 0.751, 11.577], [5.641, 6.235, 13.343], [11.828, 13.075, 3.649], [12.468, 11.385, 6.992], [4.467, 3.986, 4.117], [9.728, 1.54, 7.738], [7.383, 4.341, 6.091], [0.283, 12.034, 12.97], [12.01, 14.399, 11.834], [2.458, 12.528, 10.266]], "Te": [[7.778, 13.734, 13.122], [5.938, 2.258, 5.675], [12.846, 4.898, 3.757], [3.892, 9.206, 11.522], [0.935, 12.974, 3.447], [0.715, 11.304, 6.896], [13.068, 7.0, 12.847], [6.81, 11.624, 6.116], [10.42, 4.321, 10.382], [1.187, 2.635, 1.531], [3.112, 5.674, 6.503], [13.185, 2.015, 12.985], [6.853, 6.027, 4.108], [5.826, 12.814, 2.141], [13.144, 5.102, 7.403], [1.008, 1.785, 5.65], [11.94, 1.173, 2.76], [12.186, 12.417, 13.641], [3.99, 9.035, 8.395], [10.754, 9.743, 5.936], [9.875, 3.467, 5.94], [2.959, 5.561, 1.79], [0.412, 7.991, 9.619], [13.464, 9.48, 3.839], [6.96, 9.24, 0.452], [7.662, 1.751, 9.469], [0.977, 9.916, 14.277], [8.096, 1.768, 2.247], [10.51, 9.255, 0.552], [10.298, 8.145, 9.718], [9.979, 2.721, 13.406], [11.854, 1.87, 9.099], [11.199, 10.535, 11.443], [9.428, 12.331, 2.754], [1.695, 5.453, 12.738], [4.079, 5.592, 9.786]]}}, "structure_relaxed_by_dft": {"cubic_cell_side_angstrom": 14.424, "positions_angstrom": {"As": [[9.413, 12.739, 8.685], [10.565, 5.173, 1.098], [4.095, 4.58, 12.346], [1.52, 14.075, 13.514], [0.217, 11.51, 10.59], [3.764, 10.734, 4.572], [7.742, 9.377, 12.346], [7.839, 9.025, 8.942], [13.009, 4.664, 1.012], [6.902, 7.214, 11.474], [2.071, 0.118, 8.902], [3.971, 11.615, 8.571], [5.72, 7.752, 5.837], [13.362, 13.575, 9.844], [12.173, 13.686, 6.087], [7.375, 5.518, 8.149], [5.738, 10.94, 12.072], [7.311, 3.327, 13.077], [6.062, 9.772, 4.42], [3.569, 13.125, 12.379], [9.741, 13.846, 6.497], [4.316, 7.782, 2.262], [3.897, 0.255, 2.237], [4.23, 0.264, 7.663], [6.131, 11.78, 9.715], [4.615, 0.798, 11.641], [7.913, 7.554, 6.937], [4.719, 8.286, 14.277], [4.34, 1.769, 0.326], [2.737, 1.886, 10.458], [13.977, 6.9, 0.772], [10.881, 6.374, 3.265], [2.573, 9.552, 2.742], [6.982, 4.907, 0.548], [1.331, 7.307, 5.499], [3.248, 10.893, 0.731], [0.273, 3.872, 9.059], [4.175, 2.616, 8.503]], "Ge": [[2.631, 2.144, 3.725], [8.856, 10.696, 7.452], [9.276, 6.42, 11.589], [2.062, 3.428, 7.405], [9.984, 0.141, 1.126], [13.814, 0.63, 0.888], [6.743, 1.383, 0.029], [2.289, 13.114, 1.229], [13.336, 11.609, 2.231], [10.576, 6.931, 13.708], [2.453, 9.343, 6.266], [12.229, 8.05, 2.119], [11.646, 11.937, 9.254], [13.86, 7.715, 7.175], [7.534, 13.968, 4.048], [5.725, 14.259, 9.656], [1.477, 5.735, 10.188], [5.061, 3.788, 1.703], [10.117, 5.569, 7.972], [9.492, 0.764, 11.809], [5.653, 6.2, 13.372], [11.825, 13.051, 3.702], [12.469, 11.373, 6.983], [4.495, 3.868, 4.155], [9.81, 1.529, 7.742], [7.435, 4.337, 6.038], [0.185, 12.092, 12.937], [12.023, 0.078, 11.721], [2.423, 12.539, 10.278]], "Te": [[7.791, 13.687, 13.24], [6.044, 2.191, 5.687], [13.018, 4.834, 3.652], [3.962, 9.097, 11.582], [0.909, 12.941, 3.382], [0.677, 11.356, 6.703], [13.027, 7.098, 12.789], [6.741, 11.64, 6.152], [10.494, 4.31, 10.343], [1.158, 2.618, 1.589], [3.129, 5.69, 6.517], [13.126, 2.07, 13.008], [6.895, 6.089, 4.093], [5.777, 12.838, 2.275], [13.176, 5.144, 7.343], [0.977, 1.761, 5.689], [11.935, 1.167, 2.853], [12.063, 12.529, 13.551], [4.05, 9.013, 8.43], [10.756, 9.754, 5.865], [9.975, 3.486, 5.966], [2.963, 5.589, 1.814], [0.477, 8.034, 9.595], [13.44, 9.478, 3.875], [7.078, 9.226, 0.446], [7.848, 1.66, 9.735], [0.968, 9.961, 14.195], [8.102, 1.739, 2.27], [10.524, 9.257, 0.543], [10.274, 8.171, 9.711], [9.898, 2.799, 13.47], [12.011, 1.891, 8.97], [11.159, 10.517, 11.406], [9.405, 12.333, 2.857], [1.66, 5.477, 12.811], [4.07, 5.571, 9.906]]}}, "structure_as_vasp_had_left_it": {"cubic_cell_side_angstrom": 14.436, "positions_angstrom": {"As": [[9.417, 12.753, 8.684], [10.58, 5.17, 1.097], [4.099, 4.58, 12.359], [1.52, 14.091, 13.526], [0.213, 11.519, 10.599], [3.768, 10.748, 4.572], [7.75, 9.387, 12.358], [7.842, 9.035, 8.95], [13.029, 4.666, 1.01], [6.903, 7.223, 11.48], [2.068, 0.119, 8.909], [3.976, 11.63, 8.575], [5.716, 7.763, 5.854], [13.368, 13.594, 9.851], [12.186, 13.698, 6.086], [7.376, 5.525, 8.163], [5.738, 10.951, 12.084], [7.311, 3.326, 13.081], [6.065, 9.776, 4.42], [3.573, 13.136, 12.391], [9.749, 13.86, 6.49], [4.327, 7.791, 2.274], [3.908, 0.249, 2.243], [4.229, 0.262, 7.665], [6.138, 11.792, 9.723], [4.618, 0.801, 11.653], [7.919, 7.559, 6.944], [4.717, 8.292, 14.294], [4.339, 1.768, 0.328], [2.736, 1.889, 10.468], [13.994, 6.908, 0.768], [10.89, 6.374, 3.265], [2.575, 9.562, 2.742], [6.994, 4.909, 0.547], [1.328, 7.317, 5.507], [3.258, 10.901, 0.728], [0.269, 3.875, 9.073], [4.177, 2.621, 8.51]], "Ge": [[2.632, 2.143, 3.738], [8.86, 10.705, 7.452], [9.282, 6.428, 11.596], [2.059, 3.431, 7.413], [9.992, 0.142, 1.122], [13.825, 0.63, 0.888], [6.746, 1.381, 0.028], [2.296, 13.123, 1.229], [13.351, 11.613, 2.221], [10.585, 6.932, 13.718], [2.455, 9.356, 6.27], [12.239, 8.052, 2.118], [11.653, 11.949, 9.257], [13.863, 7.726, 7.187], [7.536, 13.961, 4.052], [5.728, 14.274, 9.663], [1.479, 5.74, 10.2], [5.07, 3.788, 1.709], [10.128, 5.579, 7.986], [9.499, 0.763, 11.82], [5.657, 6.206, 13.387], [11.839, 13.059, 3.698], [12.479, 11.382, 6.984], [4.505, 3.871, 4.167], [9.824, 1.533, 7.741], [7.439, 4.337, 6.053], [0.185, 12.104, 12.948], [12.028, 0.077, 11.735], [2.423, 12.549, 10.287]], "Te": [[7.802, 13.692, 13.253], [6.056, 2.183, 5.701], [13.036, 4.839, 3.654], [3.971, 9.1, 11.583], [0.911, 12.952, 3.382], [0.68, 11.372, 6.707], [13.037, 7.103, 12.794], [6.739, 11.651, 6.153], [10.504, 4.316, 10.36], [1.161, 2.623, 1.594], [3.131, 5.697, 6.521], [13.134, 2.077, 13.015], [6.887, 6.091, 4.106], [5.789, 12.835, 2.253], [13.182, 5.148, 7.351], [0.962, 1.768, 5.697], [11.943, 1.172, 2.859], [12.071, 12.538, 13.569], [4.061, 9.023, 8.436], [10.765, 9.761, 5.861], [9.987, 3.496, 5.965], [2.968, 5.596, 1.824], [0.484, 8.045, 9.607], [13.45, 9.482, 3.879], [7.082, 9.233, 0.45], [7.857, 1.663, 9.742], [0.973, 9.968, 14.203], [8.104, 1.737, 2.273], [10.528, 9.261, 0.543], [10.286, 8.18, 9.715], [9.903, 2.8, 13.48], [12.026, 1.887, 8.973], [11.167, 10.529, 11.414], [9.415, 12.336, 2.854], [1.661, 5.48, 12.826], [4.075, 5.572, 9.913]]}}, "notes_on_the_results": {"why_null": "Values of youngs_modulus_gpa, bulk_modulus_gpa and shear_modulus_gpa that aren't known to be sound are left out."}, "run_times": ["melt and quench on a learned NEP in LAMMPS, and an anneal on PET-MAD-S 1.6, 6 runs (97 to 103 atoms): 1,063 to 1,611 s each on 4 vCPUs (AMD EPYC).", "r²SCAN+rVV10 relaxation in our DFT code, 6 runs (97 to 103 atoms): 58 to 175 s each on 8 vCPUs (AMD EPYC, Intel Xeon).", "r²SCAN optical spectrum and HSE06 levels in our DFT code, 6 runs (97 to 103 atoms): 108 to 177 s each on 16 vCPUs (AMD EPYC, Intel Xeon)."]}